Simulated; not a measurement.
{"formula": "Mg3In4Sn", "space_group": "C2/m", "property": "orbital make-up of the electronic states", "method": {"name": "r²SCAN, with Löwdin's projections of the states", "program": "our DFT code", "known_error": "In our tests on 61 crystals, our DFT code and VASP agreed within 0.05 eV on a centre and 1 point on a share nine times in ten, but another choice of orbitals often changes a share by 10 to 60% of itself, and typically moves a centre by 0.1 eV, or by 0.3 for an early metal's d and 0.7 for a metal's p."}, "notes": ["Our DFT code projects the states on free atoms' orbitals, made orthogonal by Löwdin's method, and our own script averages over energy, so counts and shares are approximate.", "A shell's centre is the mean energy of the middle 80% of its filled states, over all its element's atoms, and its marks are the means around their 10% and 90% points. Its count includes its share of the bonds, so a formally empty shell has one too.", "Energies are from the Fermi level, and states are counted down to −17 eV. A shell may have gaps between its marks, so its centre is a mean and needn't be a level. Weight in a distant band can pull a mark far out, and the centre too.", "Densities of states are of both spins, and are converged to about 5%, except beside narrow peaks and in dips. Those at the Fermi level are averaged over about 0.1 eV, so beside a steep edge they take in its tail.", "The rest of the states lies in shells that aren't named, such as most elements' outer s, or in no orbital, as between the atoms. Most metals' empty p shells aren't projected on, so their neighbours' counts and shares take in part of that weight.", "These states are calculated without spin–orbit coupling, which would split In 5p and Sn 5p."], "structure": {"cell": {"a": 25.968, "b": 3.227, "c": 4.861, "beta": 98.39}, "sites": [["Mg", "2a", 0, 0, 0], ["Mg", "4i", 0.2128, 0, 0.2265], ["In", "4i", 0.3296, 0, 0.3054], ["In", "4i", 0.3996, 0, 0.8586], ["Sn", "2d", 0, 0.5, 0.5]], "relaxed_in": "r²SCAN", "starting_structure": "a calculated one from the Alexandria database"}, "values": {"filled_shells": {"In 5s": {"electrons_per_atom": 1.4, "centre_eV": -5.3, "lower_mark_eV": -8.2, "upper_mark_eV": -1.4}, "In 5p": {"electrons_per_atom": 2.4, "centre_eV": -2.89, "lower_mark_eV": -6.9, "upper_mark_eV": -0.5}, "Sn 5s": {"electrons_per_atom": 1.7, "centre_eV": -7.01, "lower_mark_eV": -9.3, "upper_mark_eV": -2.3}, "Sn 5p": {"electrons_per_atom": 2.9, "centre_eV": -2.63, "lower_mark_eV": -6.4, "upper_mark_eV": -0.5}}, "states_at_the_fermi_level_per_eV_per_atom": 0.44, "mean_states_per_eV_per_atom_in_ranges_from_the_fermi_level": {"−1.5 to 0 eV": 0.42, "−0.3 to 0 eV": 0.45, "0 to 0.3 eV": 0.41, "0 to 1.5 eV": 0.41}, "shares_at_the_fermi_level_percent": {"In 5p": 56, "Sn 5p": 17, "In 5s": 12, "Sn 5s": 2, "the rest": 14}, "states_at_the_fermi_level_per_eV_per_atom_of_its_element": {"In 5s": 0.1, "In 5p": 0.49, "Sn 5s": 0.07, "Sn 5p": 0.59}}, "ground_state": {"method": "r²SCAN", "program": "our DFT code", "energy_above_hull_meV_per_atom": 112, "magnetic_order": "none"}, "notes_on_the_results": {"notes": ["Within 1.5 eV of the Fermi level the density of states, per eV and atom and averaged over about 0.1 eV, is highest (0.46) at −0.10 eV. Within 1.5 eV of the Fermi level it is lowest (0.38) at −1.20 eV.", "The remaining notes are on the crystal's structure and ground state.", "Another structure of this formula, one from Alexandria in space group C2/m too but with its atoms arranged differently, lies 49 meV per atom below the crystal."]}, "run_times": {"this_property": ["Our DFT code, r²SCAN single point with density of states (8 atoms, 968 k-points, 5,600-point k-mesh for the density of states): 1.8 min on 16 vCPUs (Intel Xeon)."]}}